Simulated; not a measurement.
{"formula": "SmCuSn", "space_group": "P6_3/mmc", "property": "orbital make-up of the electronic states", "method": {"name": "r²SCAN, with Löwdin's projections of the states", "program": "our DFT code", "known_error": "In our tests on 61 crystals, our DFT code and VASP agreed within 0.05 eV on a centre and 1 point on a share nine times in ten, but another choice of orbitals often changes a share by 10 to 60% of itself, and typically moves a centre by 0.1 eV, or by 0.3 for an early metal's d and 0.7 for a metal's p."}, "notes": ["Our DFT code projects the states on free atoms' orbitals, made orthogonal by Löwdin's method, and our own script averages over energy, so counts and shares are approximate.", "A shell's centre is the mean energy of the middle 80% of its filled states, over all its element's atoms, and its marks are the means around their 10% and 90% points. Its count includes its share of the bonds, so a formally empty shell has one too.", "Energies are from the Fermi level, and states are counted down to −12 eV, or −17 for Sm 5d, Sn 5s and Sn 5p. A shell may have gaps between its marks, so its centre is a mean and needn't be a level. Weight in a distant band can pull a mark far out, and the centre too.", "Densities of states are of both spins, and are converged to about 5%, except beside narrow peaks and in dips. Those at the Fermi level are averaged over about 0.1 eV, so beside a steep edge they take in its tail.", "The rest of the states lies in shells that aren't named, such as most elements' outer s, or in no orbital, as between the atoms. Most metals' empty p shells aren't projected on, so their neighbours' counts and shares take in part of that weight.", "The d shell of Sm is wide enough to take in part of the neighbours' states, so its weight in the filled states and at the Fermi level can be too high.", "These states are calculated without spin–orbit coupling, which would split Sn 5p.", "The remaining notes are on the crystal's structure and ground state.", "A real form can lie above another if it is made at high pressure or temperature. DFT can also misrank two forms, as r²SCAN puts rutile above anatase, and hcp Co above bcc.", "Sm is calculated as trivalent, with its 4f electrons held in the core, so their moment and levels are left out. Its PAW file is pslibrary's, regenerated with an added f projector that was set by agreement with VASP.", "The ground state's values with spin–orbit coupling are our DFT code's without it, plus the changes that VASP finds in r²SCAN, since our DFT code can't add it with our PAW files that hold 4f electrons in the core."], "structure": {"cell": {"a": 4.498, "c": 7.825}, "sites": [["Sm", "2a", 0, 0, 0], ["Cu", "2c", "1/3", "2/3", 0.25], ["Sn", "2d", "1/3", "2/3", 0.75]], "relaxed_in": "r²SCAN", "starting_structure": "a calculated one from the Materials Project"}, "values": {"filled_shells": {"Sm 5d": {"electrons_per_atom": 2.2, "centre_eV": -2.33, "lower_mark_eV": -6.5, "upper_mark_eV": -0.6}, "Cu 3d": {"electrons_per_atom": 9.7, "centre_eV": -3.15, "lower_mark_eV": -3.7, "upper_mark_eV": -2.4}, "Sn 5s": {"electrons_per_atom": 1.4, "centre_eV": -7.83, "lower_mark_eV": -8.7, "upper_mark_eV": -4.6}, "Sn 5p": {"electrons_per_atom": 3.3, "centre_eV": -2.37, "lower_mark_eV": -4.5, "upper_mark_eV": -0.7}}, "states_at_the_fermi_level_per_eV_per_atom": 0.26, "mean_states_per_eV_per_atom_in_ranges_from_the_fermi_level": {"−1.5 to 0 eV": 0.58, "−0.3 to 0 eV": 0.19, "0 to 0.3 eV": 0.48, "0 to 1.5 eV": 0.45}, "shares_at_the_fermi_level_percent": {"Sm 5d": 66, "Sn 5p": 16, "Cu 3d": 9, "Sn 5s": 1, "the rest": 8}, "states_at_the_fermi_level_per_eV_per_atom_of_its_element": {"Sm 5d": 0.51, "Cu 3d": 0.072, "Sn 5s": 0.005, "Sn 5p": 0.13}}, "ground_state": {"method": "r²SCAN", "program": "our DFT code", "energy_above_hull_meV_per_atom": 38, "magnetic_order_without_4f_moments": "none"}, "notes_on_the_results": {"notes": ["Within 1.5 eV of the Fermi level the density of states, per eV and atom and averaged over about 0.1 eV, is highest (1.01) at −0.75 eV. It stays above half of that from −2.23 to −0.58 eV, which reaches beyond those 1.5 eV. Within 1.5 eV of the Fermi level it is lowest (0.18) at −0.25 eV.", "The remaining notes are on the crystal's structure and ground state.", "The crystal lies 38 meV per atom above another structure of this formula, one built by analogy with a form of SmAuSn, in space group F-43m."]}, "run_times": {"this_property": ["Our DFT code, r²SCAN single point with density of states (6 atoms, 405 k-points, 2,601-point k-mesh for the density of states): 29 s on 4 vCPUs (AMD EPYC)."]}}